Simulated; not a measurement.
{"formula": "YBr3", "space_group": "R-3", "property": "relaxed structure and formation energy", "method": {"name": "r²SCAN+rVV10", "program": "dft", "known_error": "On layered crystals in our tests, it missed measured formation enthalpies by 0.08 eV per atom and volumes by 1.9% on average. Its competing phases and elements may have used one too. Put on one zero, their energies agreed within 0.13 meV per atom in nine of ten, but about one magnetic run in fifty ended in another state."}, "notes": ["A learned potential took the relaxation's first steps, and DFT finished it. No distortion of lower symmetry was looked for, except any that an order of spins or orbitals brings, so the crystal may be unstable against one.", "The hull is built from a list of measured and predicted phases of these elements, in the same method. Most of those were relaxed by a learned potential and then loosely by DFT, which in a few left the potential's cell as it was.", "In our tests the cohesive energies of 22 transition metals missed by 0.4 eV per atom on average, and a compound carries its elements' errors in proportion.", "The formation energy is relative to hcp Y (ferromagnetic in r²SCAN+rVV10, unlike the real metal; the moments lower that metal by about 40 meV per Y atom) and solid Br₂.", "The gap of a halide in r²SCAN+rVV10 is typically 25 to 35% too narrow, by our tests."], "structure": {"cell": {"a": 7.064, "c": 18.998}, "sites": [["Y", "6c", 0, 0, 0.1663], ["Br", "18f", 0.0009, 0.3501, 0.4163]], "relaxed_in": "r²SCAN+rVV10", "before_relaxation": {"source": "a calculated one from the Materials Cloud three-dimensional crystals database, as copied in the data set Massive Atomic Diversity", "space_group": "R-3", "cell": {"a": 7.09, "c": 19.65}, "sites": [["Y", "6c", 0, 0, 0.1664], ["Br", "18f", 0.0005, 0.361, 0.4187]]}}, "values": {"formation_energy_eV_per_atom": -2.132, "energy_above_hull_meV_per_atom": 0, "cohesive_energy_eV_per_atom": 4.33, "band_gap_eV": 4.23, "gap_is_direct": false, "least_direct_gap_eV": 4.47, "density_g_per_cm3": 3.99, "volume_Å3_per_atom": 34.2, "magnetic_order": "none", "dimensions_of_bonding": 2, "is_polar": false, "nearest_neighbours_Å": {"Y–Br": 2.79}, "neighbours": {"Y": "6 Br (3 at 2.79 and 3 at 2.80 Å) [YBr₆ octahedron]", "Br": "2 Y at 2.79 and 2.80 Å (94° apart)"}, "lowest_mixture_of_other_formulas": [{"formula": "Y2Br5", "space_group": "P2_1/m", "share_of_atoms": 0.583, "formation_energy_eV_per_atom": -2.055, "structure_is_by_analogy": true}, {"formula": "YBr4", "space_group": "C2/m", "share_of_atoms": 0.417, "formation_energy_eV_per_atom": -1.651, "structure_is_from": "Alexandria"}], "energy_above_that_mixture_meV_per_atom": -245}, "measured": ["Measured: cohesive energy 4.12 eV per atom (heats of formation).", "Measured: density 3.95 g/cm³ (FeCl3 type).", "Measured: formation enthalpy -845.6 kJ/mol (298 K, solution calorimetry in 4 N HX).", "Measured: formation enthalpy -845.6 kJ/mol, or -2.191 eV/atom (298 K, solution calorimetry in 4 N HX)."], "notes_on_the_results": {"notes": ["Through its 6 Br, Y shares edges with 3 Y.", "The strongest bonds, judged by their lengths, form layers, and the shortest contact between those is Br–Br at 3.91 Å.", "Another structure of this formula, one from the Materials Project in space group C2/m, lies 1 meV per atom above the crystal, which counts as a tie, and has nearly the same volume.", "No moments survive from a start with parallel spins.", "The band gap is indirect, from Γ to the zone-boundary point k = (0, 0.5, 1). The least direct gap lies at the zone-boundary point k = (0, 0.5, 1). Here k is in the reciprocal axes of the conventional cell."]}, "run_times": {"relaxation_and_ground_state": ["r²SCAN+rVV10 single point (8 atoms, 50 k-points, spin-polarised): 7 s on 4 vCPUs (AMD EPYC).", "r²SCAN+rVV10 relaxation (8 atoms, 50 k-points, 6 steps): 8 s on 4 vCPUs (AMD EPYC).", "r²SCAN+rVV10 relaxation (8 atoms, 162 k-points, 2 steps): 5 s on 16 vCPUs (AMD EPYC).", "r²SCAN+rVV10 single point with band energies, 2 runs (8 atoms, 50 k-points): 8 s (bands at 20 k-points) and 9 s (bands at 41 k-points) on 4 vCPUs (AMD EPYC).", "Together these used 3.5 vCPU-minutes."]}}